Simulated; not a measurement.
{"formula": "RbNa(BF4)2", "space_group": "R-3m", "property": "relaxed structure and formation energy", "method": {"name": "r²SCAN", "program": "dft", "known_error": "On oxides and halides in our tests, it missed measured formation enthalpies by 0.07 eV per atom and volumes by 1% on average. Its competing phases and elements may have used any of our builds. Put on one zero, their energies agreed within 0.13 meV per atom in nine of ten, but about one magnetic run in fifty ended in another state."}, "notes": ["A learned potential took the relaxation's first steps, and DFT finished it. No distortion of lower symmetry was looked for, except any that an order of spins or orbitals brings, so the crystal may be unstable against one.", "The hull is built from a list of measured and predicted phases of these elements, in the same method. Most of those were relaxed by a learned potential and then loosely by DFT, which in a few left the potential's cell as it was.", "A label such as F1 counts that element's sites, in the structure's order.", "The formation energy is relative to bcc Rb, bcc Na, α-rhombohedral B and F₂ molecules.", "Our list of phases has no other structure of this formula, so none was compared.", "The gap of a halide in r²SCAN is typically 25 to 35% too narrow, by our tests."], "structure": {"cell": {"a": 5.295, "c": 18.954}, "sites": [["Rb", "3a", 0, 0, 0], ["Na", "3b", 0, 0, 0.5], ["B", "6c", 0, 0, 0.2272], ["F", "6c", 0, 0, 0.1537], ["F", "18h", 0.1443, 0.8557, 0.2521]], "relaxed_in": "r²SCAN", "before_relaxation": {"source": "a calculated one, made by putting other elements into a structure from the Materials Project or the Crystallography Open Database and relaxing it with the learned potential PET-OMat", "space_group": "R-3m", "cell": {"a": 5.458, "c": 19.401}, "sites": [["Rb", "3a", 0, 0, 0], ["Na", "3b", 0, 0, 0.5], ["B", "6c", 0, 0, 0.2259], ["F", "6c", 0, 0, 0.1534], ["F", "18h", 0.1419, 0.8581, 0.2507]]}}, "values": {"formation_energy_eV_per_atom": -3.221, "energy_above_hull_meV_per_atom": 0, "cohesive_energy_eV_per_atom": 4.99, "band_gap_eV": 9.14, "gap_is_direct": false, "least_direct_gap_eV": 9.21, "density_g_per_cm3": 3.05, "volume_Å3_per_atom": 12.78, "magnetic_order": "none", "dimensions_of_bonding": 3, "is_polar": false, "nearest_neighbours_Å": {"B–F": 1.39, "Na–F": 2.37, "Rb–F": 2.91}, "neighbours": {"Rb": "14 F (2 at 2.91 and 12 at 3.07 Å)", "Na": "6 F at 2.37 Å [NaF₆ octahedron, angles 79 to 101°; 6 more F at 3.07 Å]", "B": "4 F (1 at 1.39 and 3 at 1.41 Å)", "F1": "1 B at 1.39 Å and 1 Rb at 2.91 Å", "F2": "1 B at 1.41 Å, 1 Na at 2.37 Å and 2 Rb at 3.07 Å"}, "lowest_mixture_of_other_formulas": [{"formula": "NaBF4", "space_group": "Cmcm", "share_of_atoms": 0.5, "formation_energy_eV_per_atom": -3.178, "structure_is_from": "the Materials Project"}, {"formula": "RbBF4", "space_group": "Pnma", "share_of_atoms": 0.5, "formation_energy_eV_per_atom": -3.255, "structure_is_from": "the Materials Project"}], "energy_above_that_mixture_meV_per_atom": -5}, "notes_on_the_results": {"notes": ["Through its 6 F, Na shares corners with 6 B. Through its 4 F, B shares corners with 3 Na. That count leaves out Rb.", "No moments survive from a start with parallel spins.", "The band gap is indirect, from the zone-boundary point k = (0.5, 0, 0.5) to Γ. The least direct gap lies at Γ. Here k is in the reciprocal axes of the conventional cell."]}, "run_times": {"relaxation_and_ground_state": ["r²SCAN single point, 2 runs (12 atoms): 7 s (108 k-points, spin-polarised) and 11 s (245 k-points) on 4 vCPUs (Intel Xeon).", "r²SCAN relaxation (12 atoms, 108 k-points, 5 steps): 8 s on 4 vCPUs (Intel Xeon).", "r²SCAN single point with band energies, 2 runs (12 atoms, 108 k-points): 6 s (bands at 21 k-points) and 14 s (bands at 61 k-points) on 4 vCPUs (Intel Xeon).", "Together these used 3.1 vCPU-minutes."]}}